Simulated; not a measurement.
{"formula": "ZrAu2", "space_group": "P6/mmm", "property": "Bader charges", "method": {"name": "r²SCAN, with Bader's analysis of the density", "program": "our DFT code", "known_error": "In our tests on over 100 crystals, our DFT code's and VASP's mean charges of an element differed by 0.01 e in the median, and by about 0.3 e at most, in perchlorates, where our DFT code's match a calculation with all the electrons."}, "notes": ["A Bader charge is not an oxidation state: in a salt it's usually smaller, and in an alloy it also counts how the atoms share the space.", "Our own script averages the atoms' charges, and gives any maximum of the density on a bond between two like atoms of a non-metal or metalloid to those atoms.", "Electrons between the atoms, as in an electride, count as an atom's unless the density has a maximum there.", "The values leave out spin–orbit coupling."], "caution": "The crystal's structure or ground state is in some doubt; see the notes after the results.", "structure": {"cell": {"a": 4.709, "c": 2.893}, "sites": [["Zr", "1a", 0, 0, 0], ["Au", "2d", "1/3", "2/3", 0.5]], "relaxed_in": "r²SCAN", "starting_structure": "a calculated one from the Alexandria database"}, "values": {"mean_charges_e": {"Zr": 1.53, "Au": -0.76}, "mean_basin_volumes_Å3": {"Zr": 14.3, "Au": 20.6}}, "ground_state": {"method": "r²SCAN", "program": "our DFT code", "energy_above_hull_meV_per_atom": 68, "magnetic_order": "none"}, "notes_on_the_results": {"notes": ["The remaining notes are on the crystal's structure and ground state.", "The crystal lies 68 meV per atom above another structure of this formula, one from the Materials Project in space group I4/mmm."]}, "run_times": {"this_property": ["Our DFT code, r²SCAN single point with Bader charges (3 atoms, 4,508 k-points): 14 s on 4 vCPUs (Intel Xeon)."]}}